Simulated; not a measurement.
{"conductor": "Pt2Al3 (space group P-3m1)", "space_group": "P-3m1 (164)", "shape": "a free-standing (01-12) film", "atoms_in_the_bare_cut's_repeat": "Al12Pt8", "nominal_thickness_nm_at_r²SCAN's_lattice": 0.85, "series": ["The (01-12) films of Pt2Al3 (space group P-3m1)"], "about": "The ballistic conductance counts the channels that are open along the current, with the atoms at rest. It's the most that this perfect periodic structure could pass, with ideal contacts, and isn't a resistivity: a real line conducts far less once it's longer than a mean free path, and roughness can scatter its surface's states most.", "method": "Plane-wave PAW DFT in VASP, in r²SCAN, PBEsol, RPBE and PBEsol+SOC, at 450 eV, with the datasets Al and Pt, about 15 Å of vacuum and no dipole correction. The structure is r²SCAN's, and in PBEsol and RPBE it's scaled evenly to that method's own bulk volume, without being relaxed again. PBEsol+SOC adds spin–orbit coupling to PBEsol's converged potential, without further self-consistency. The self-consistent run, which gives the work function, has a Gaussian smearing of 0.06 eV, and k-points that span 60 Å or more. In its fixed potential we took the bands and their slopes at 66 k-points in r²SCAN. Our own script then continued each level linearly across its cell of that mesh, found the chemical potential at 300 K, and averaged the number of open channels over the electrons' energies. The bulk's values are calculated likewise, along the same direction. The nominal thickness is that of a layer that holds the conductor's atoms at the bulk's mean volume for an atom. The excess energy is at 0 K, over as much of the bulk crystal as its atoms make. 1 fΩ m² is 10⁻¹⁵ Ω m², and one quantum is 77.5 µS.", "structure_found_by": "It's a flat cut through the crystal. It keeps r²SCAN's bulk lattice along its plane, in the shortest repeat. PBEsol relaxed all its atoms, both as cut and from a shaken start with no symmetry. The shaken one ended no lower, to within 7 meV, so r²SCAN then relaxed the other. Longer repeats and other packings weren't searched, so it needn't be the lowest form, and a real film might reconstruct or break up. r²SCAN's relaxation has 0.1 eV of smearing, and k-points that span 40 Å or more. With those it also tried a start with parallel moments and one with mixed signs. No moment of 0.1 μB stayed that lowers the cell by 3 meV, so the final runs start with no spin.", "tests": "Our sums gave free electrons' exact conductance within 1% in one, two and three dimensions, but they can miscount at a node or a small gap, usually upwards, unless the mesh there is very fine. Several metals' bulk conductances are within about 1% of those that a second code, our DFT code, gave by another method, and CoSi's and CuAl2's within 3%. A finer mesh moved most tested bulks' by at most about 1%. In seven films, of Cu, Ru, Mo, NiAl, MoP, CoSi and NbAs, a cutoff of 600 eV, 5 Å more vacuum, denser k-points or a finer mesh for the bands moved r²SCAN's conductance by at most 1.1%, its excess energy by 0.4% and its work function by 0.03 eV (0.7%). ", "lab_check": "The conductance hasn't been checked against measurements. The work functions missed our check, on 24 clean faces of ten elements, in films of 1.5 nm or more, against Derry, Kern and Worth's recommended values (as arXiv:1902.07811 quotes them). On average r²SCAN's were 0.28 eV (5.9%) off, PBEsol's 0.20 eV (4.2%) and RPBE's 0.41 eV (8.7%), mostly too low, where our mark was 5%. Their changes between faces were 38 to 43% off, against a mark of 35%, though about 89% had the right sign.", "results": {"r²SCAN": {"ballistic_conductance_along": {"[2-1-10]": {"in_quanta_of_2e2_over_h_per_nm_of_width": 5.85, "per_area_of_the_cross_section_per_fOhm_m2": 0.537, "the_bulk's_per_fOhm_m2": 0.484, "over_the_bulk's": 1.11, "quanta_with_the_chemical_potential_shifted_by_eV": {"-0.2": 5.51, "-0.1": 5.71, "+0.1": 5.41, "+0.2": 4.68}}, "[01-1-1]": {"in_quanta_of_2e2_over_h_per_nm_of_width": 3.56, "per_area_of_the_cross_section_per_fOhm_m2": 0.326, "the_bulk's_per_fOhm_m2": 0.44, "over_the_bulk's": 0.741, "quanta_with_the_chemical_potential_shifted_by_eV": {"-0.2": 3.84, "-0.1": 3.72, "+0.1": 3.07, "+0.2": 2.62}}}, "density_of_states_at_the_chemical_potential_per_eV_and_atom_of_the_conductor": 0.348, "the_bulk's_density_of_states": 0.167, "work_function_eV": 4.71, "excess_energy_eV_per_atom": 0.393, "excess_energy_per_nominal_surface_J_m2": 1.67}, "PBEsol": {"lengths_scaled_by": 0.9989, "ballistic_conductance_along": {"[2-1-10]": {"in_quanta_of_2e2_over_h_per_nm_of_width": 6.08, "per_area_of_the_cross_section_per_fOhm_m2": 0.558, "the_bulk's_per_fOhm_m2": 0.485, "over_the_bulk's": 1.15, "quanta_with_the_chemical_potential_shifted_by_eV": {"-0.2": 5.58, "-0.1": 5.85, "+0.1": 5.61, "+0.2": 4.61}}, "[01-1-1]": {"in_quanta_of_2e2_over_h_per_nm_of_width": 3.61, "per_area_of_the_cross_section_per_fOhm_m2": 0.332, "the_bulk's_per_fOhm_m2": 0.446, "over_the_bulk's": 0.743, "quanta_with_the_chemical_potential_shifted_by_eV": {"-0.2": 3.94, "-0.1": 3.86, "+0.1": 3.2, "+0.2": 2.67}}}, "density_of_states_at_the_chemical_potential_per_eV_and_atom_of_the_conductor": 0.368, "the_bulk's_density_of_states": 0.176, "work_function_eV": 4.69, "excess_energy_eV_per_atom": 0.397, "excess_energy_per_nominal_surface_J_m2": 1.69}, "RPBE": {"lengths_scaled_by": 1.0132, "ballistic_conductance_along": {"[2-1-10]": {"in_quanta_of_2e2_over_h_per_nm_of_width": 6.1, "per_area_of_the_cross_section_per_fOhm_m2": 0.552, "the_bulk's_per_fOhm_m2": 0.474, "over_the_bulk's": 1.16, "quanta_with_the_chemical_potential_shifted_by_eV": {"-0.2": 5.27, "-0.1": 5.56, "+0.1": 5.36, "+0.2": 4.31}}, "[01-1-1]": {"in_quanta_of_2e2_over_h_per_nm_of_width": 3.81, "per_area_of_the_cross_section_per_fOhm_m2": 0.344, "the_bulk's_per_fOhm_m2": 0.434, "over_the_bulk's": 0.792, "quanta_with_the_chemical_potential_shifted_by_eV": {"-0.2": 3.85, "-0.1": 3.9, "+0.1": 3.38, "+0.2": 2.8}}}, "density_of_states_at_the_chemical_potential_per_eV_and_atom_of_the_conductor": 0.393, "the_bulk's_density_of_states": 0.181, "work_function_eV": 4.5, "excess_energy_eV_per_atom": 0.322, "excess_energy_per_nominal_surface_J_m2": 1.34}, "PBEsol+SOC": {"lengths_scaled_by": 0.9989, "ballistic_conductance_along": {"[2-1-10]": {"in_quanta_of_2e2_over_h_per_nm_of_width": 5.53, "per_area_of_the_cross_section_per_fOhm_m2": 0.507, "the_bulk's_per_fOhm_m2": 0.478, "over_the_bulk's": 1.06, "quanta_with_the_chemical_potential_shifted_by_eV": {"-0.2": 5.42, "-0.1": 5.43, "+0.1": 5.15, "+0.2": 4.34}}, "[01-1-1]": {"in_quanta_of_2e2_over_h_per_nm_of_width": 3.03, "per_area_of_the_cross_section_per_fOhm_m2": 0.278, "the_bulk's_per_fOhm_m2": 0.427, "over_the_bulk's": 0.652, "quanta_with_the_chemical_potential_shifted_by_eV": {"-0.2": 3.54, "-0.1": 3.3, "+0.1": 2.73, "+0.2": 2.28}}}, "density_of_states_at_the_chemical_potential_per_eV_and_atom_of_the_conductor": 0.364, "the_bulk's_density_of_states": 0.178}}, "agreement_on_the_conductance_per_area": {"[2-1-10]": {"range_across_methods_as_percent_of_their_mean": 9, "it_is": "above the bulk's in every method"}, "[01-1-1]": {"range_across_methods_as_percent_of_their_mean": 21, "it_is": "below the bulk's in every method"}}, "inside_the_film": {"about": "In r²SCAN. The shares of the conductance along [2-1-10] weigh each state by its projections on the atoms' spheres, which favour d orbitals.", "layers": 12, "spacings_of_the_top_layers_in_the_bulk_and_here_A": [[0.083, -0.005], [0.083, 0.27], [1.948, 1.773]], "percent_of_the_conductance_by_layer_from_the_top": [["Al", 2.1], ["AlPt2", 23.9], ["Al", 2.5], ["Al", 1.3], ["AlPt2", 18.6], ["Al", 1.6], ["Al", 1.6], ["AlPt2", 18.6], ["Al", 1.3], ["Al", 2.5], ["AlPt2", 23.9], ["Al", 2.1]]}, "structure_in_r²SCAN": {"repeat_A": [[4.2083, 0.0, 0.0], [0.0, 8.9475, 0.0]], "currents'_directions": {"[2-1-10]": [1.0, 0.0, 0.0], "[01-1-1]": [0.0, 1.0, 0.0]}, "atoms_A": [["Al", 4.208, 5.932, 7.572], ["Pt", 2.104, 1.631, 7.659], ["Al", 4.208, 3.093, 7.379], ["Pt", 2.104, 4.531, 7.664], ["Al", 4.208, 0.286, 7.837], ["Al", 2.104, 0.081, 9.61], ["Pt", 4.208, 4.496, 9.8], ["Al", 2.104, 6.021, 9.636], ["Pt", 4.208, 7.514, 9.656], ["Al", 2.104, 3.01, 9.76], ["Al", 4.208, 2.968, 11.74], ["Pt", 2.104, 7.412, 11.844], ["Al", 4.208, -0.042, 11.864], ["Pt", 2.104, 1.482, 11.7], ["Al", 4.208, 5.897, 11.89], ["Al", 2.104, 5.693, 13.663], ["Pt", 4.208, 1.447, 13.836], ["Al", 2.104, 2.886, 14.121], ["Pt", 4.208, 4.348, 13.841], ["Al", 2.104, 0.046, 13.928]]}, "run_times": ["r²SCAN relaxation of a bulk crystal, in VASP, 2 runs (5 atoms): 61 to 203 s each on 16 vCPUs (AMD EPYC, Intel Xeon).", "r²SCAN bands of a bulk crystal, in VASP (5 atoms): 246 s on 32 vCPUs (AMD EPYC).", "PBEsol relaxation of a bulk crystal, in VASP, 2 runs (5 atoms): 23 to 69 s each on 16 vCPUs (AMD EPYC).", "PBEsol bands of a bulk crystal, in VASP (5 atoms): 150 s on 32 vCPUs (Intel Xeon).", "RPBE relaxation of a bulk crystal, in VASP, 2 runs (5 atoms): 21 to 86 s each on 16 vCPUs (AMD EPYC).", "RPBE bands of a bulk crystal, in VASP (5 atoms): 104 s on 32 vCPUs (AMD EPYC).", "PBEsol bands with spin–orbit coupling of a bulk crystal, in VASP (5 atoms): 819 s on 32 vCPUs (AMD EPYC).", "PBEsol relaxation of a film, in VASP, 2 runs (20 atoms): 216 to 424 s each on 32 vCPUs (AMD EPYC).", "r²SCAN relaxation of a film, in VASP (20 atoms): 529 s on 32 vCPUs (AMD EPYC).", "r²SCAN single point of a film, in VASP, 2 runs (20 atoms): 470 to 611 s each on 32 vCPUs (AMD EPYC).", "r²SCAN bands of a film, in VASP (20 atoms): 1,334 s on 32 vCPUs (AMD EPYC).", "r²SCAN single point of a bulk crystal, in VASP (5 atoms): 388 s on 16 vCPUs (Intel Xeon).", "PBEsol bands of a film, in VASP (20 atoms): 558 s on 32 vCPUs (Intel Xeon).", "PBEsol single point of a bulk crystal, in VASP (5 atoms): 263 s on 16 vCPUs (AMD EPYC).", "RPBE bands of a film, in VASP (20 atoms): 611 s on 32 vCPUs (AMD EPYC).", "RPBE single point of a bulk crystal, in VASP (5 atoms): 156 s on 16 vCPUs (AMD EPYC).", "PBEsol bands with spin–orbit coupling of a film, in VASP (20 atoms): 2,536 s on 32 vCPUs (AMD EPYC)."]}